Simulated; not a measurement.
{"reaction": "[Ru(C₂H₆O₇P₂)(H₂O)₄]⁺ + e⁻ ⇌ [Ru(C₂H₆O₇P₂)(H₂O)₄]", "what": "Reduction of Ru(III) with 1 × 1-hydroxyethane-1,1-diphosphonate, at a net charge of +1, to Ru(II), with no proton", "ligand": {"name": "1-hydroxyethane-1,1-diphosphonate", "as_a_neutral_molecule": "C₂H₈O₇P₂", "SMILES_without_its_movable_protons,_and_with_its_donors_numbered": "[O-:1]P([O-:2])(=[O:3])C(C)([O-:7])P([O-:4])([O-:5])=[O:6]"}, "about": "An equilibrium in water at 25 °C and infinite dilution, of the sort that decides what wet etches, cleans and polishes dissolve and keep in solution. A complex here has one central atom, and is given in its lowest form found, with whatever number of bound waters that has. Ions and ligands are crossed to fill series, so many of these species would really precipitate, polymerise or react further, or form too slowly to be seen, and none of that is considered.", "series": ["Reduction of M(III) with 1 × 1-hydroxyethane-1,1-diphosphonate, at a net charge of +1, to M(II), with no proton", "Reduction of Ru(III) with 1 × L, at a net charge of +1, to Ru(II), with no proton", "Reduction of Ru(III) with n × 1-hydroxyethane-1,1-diphosphonate, at a net charge of +3 − 2n, to Ru(II), with no proton", "Reduction of Ru(III) with 1 × 1-hydroxyethane-1,1-diphosphonate, at a net charge of q, to Ru(II), with no proton"], "method": {"solvent": "There are two models of the water, both inside a continuum. The fuller one gives each solute 12 explicit outer waters, beyond any that are bound to its centre. The other has no outer waters. The continuum has no hydrogen bonds, and hydrates small or highly charged ions too weakly, so without outer waters a reaction that neutralises charge is often too favourable by many powers of ten.", "structures": "The learned potential OrbMol-v2, with a cheap continuum and corrections from DFT, searched the number of bound waters, the donors, the protons' places, the shape and the conformation. The lowest forms were then relaxed in B3LYP-D4 by PySCF, in C-PCM water with SMD's radii, with def2-SVP on H to F, def2-TZVP on heavier atoms (less the main groups' f functions), and diffuse functions on N, chalcogens and halogens. They were ranked by their free energy in ωB97M-V, the main method, less 8 kJ/mol for each bound water, which is our estimate of its gain from outer waters. The lowest was given outer waters, as were any close second and any likely form with one or two more bound waters, which may last only among outer ones. The lowest of those was then taken, by that method and the potential's vibrations, or by DFT's own where those were in doubt. It's used in every method. The model with no outer waters uses the form from which that cluster was begun, which needn't be its own lowest. Except under its clusters, a species is described below as it is with no outer waters.", "outer_waters": "The learned potential searched about 250 arrangements of the outer waters on that form, and B3LYP-D4 relaxed the whole of the likeliest cluster in which the solute keeps its protons and ligands. Its vibrations are from one-sided differences of DFT's forces, less the potential's estimate of their anharmonic error. A solute X has the chemical potential of X(H₂O)₁₂, less that of (H₂O)₁₂ at a twelfth of the liquid's concentration. One minimum so stands for the liquid's many arrangements. Bound waters may come off as it relaxes, which leaves more than 12 outer ones, and those further ones are subtracted at water's own chemical potential. The solute's conformation isn't searched again among the waters, so it may keep an inner hydrogen bond that they would really open. A free ligand, or an ion with only water's ligands, usually has the mean of two or three independent searches. Any CCSD(T) value with outer waters is ωB97M-V's, plus what CCSD(T) changes in the reaction without them, in which each proton is for this counted as H₃O⁺ less H₂O. There is none if a species has another form among the waters.", "free_energies": "All methods share the terms for nuclear motion: a rigid rotor with B3LYP-D4's unscaled harmonic vibrations, from differences of its forces, with Grimme's free-rotor entropy for modes under about 100 cm⁻¹. Small imaginary wavenumbers, which waters' nearly free turns often give, count as real. The terms include the spin's multiplicity and the symmetry number, which for a complex and its clusters is that of its donors on the nearest ideal polyhedron, halved if it's chiral and its ligand isn't. A linear complex has the whole molecule's, if that is larger. Other forms, conformers and orbital degeneracy aren't counted. Solutes are at 1 mol/L, and water is the pure liquid.", "energies": "Final energies are single points by PySCF, in the def2-TZVPD basis with density fitting, in SMD's continuum of water at 25 °C, with SMD18's radii for Br and I and at least 2 Å for each metal. Elements past Kr have def2's scalar-relativistic core potentials, and there is no other relativity, no spin–orbit coupling and no counterpoise correction. The second continuum is C-PCM, with 1.2 times the van der Waals radii (1.32 Å for H, and at least 2.4 Å for metals) and no surface tensions. The values in a vacuum are on the same structures. There most ions with two or more negative charges don't bind their last electrons, which only the basis holds in. Open shells are unrestricted. Several fillings of the centre's open shell were tried where its levels lie close.", "water": "With outer waters, a water molecule's chemical potential is the step from (H₂O)₁₂ to (H₂O)₁₃, by the means of about 16 searches of each. Without them, it's that of one molecule in the continuum, at 55.34 mol/L.", "protons": "With outer waters, the proton's chemical potential is calculated, as the step from (H₂O)₁₂ to H⁺(H₂O)₁₂. Without them it isn't calculated: its hydration free energy is −1112.5 kJ/mol, which Tissandier and colleagues derived from measurements (as given by Kelly, Cramer and Truhlar, J. Phys. Chem. B 111, 408).", "electrons": "The electron is at the standard hydrogen electrode, with H₂ gas at 1 bar calculated in the same method.", "properties": "Charges, spins and Wiberg's bond orders are of ωB97M-V's orbitals in SMD, in intrinsic atomic orbitals that are built on the free atoms' Hartree–Fock orbitals. The frontier levels are that calculation's too, where the lowest empty one is often a diffuse state, and the dipole is about the centre of mass.", "tests": "Of 464 species that were searched again with twice the starts, 13 came out over 14 kJ/mol lower with outer waters, which is 2.5 powers of ten in a constant, and 13 as much higher. The largest fall was 25 kJ/mol. Of 925 searches of outer waters on ions that had several, 1 ended over 25 kJ/mol above their middle one, or the lower of two. Such a stray is left out, but wouldn't be noticed in a complex with a ligand, which nearly always has only one. In 189 reactions with no outer waters, ωB97M-V/def2-QZVPPD was 2.9 kJ/mol from the main method on average (4.2% of their free energies' mean size). In 189 reactions with no outer waters, ωB97M-V by Psi4 was 0.9 kJ/mol from the main method on average (1.3% of their free energies' mean size).", "runs": "The runs below include those on rival forms, whose warnings needn't apply to the forms that are used."}, "results": [{"model": "with 12 outer waters", "equation": "[Ru(C₂H₆O₇P₂)(H₂O)₄]⁺ + e⁻ ⇌ [Ru(C₂H₆O₇P₂)(H₂O)₄]", "known_error": "Against 76 potentials that were measured, or follow from measured constants, ωB97M-V's values with 12 outer waters were 0.20 V off on average (34% of their mean size), with a mean error of +0.12. The other methods' average misses were: PBE0-D3(BJ) 0.19, r²SCAN-D4 0.31, CCSD(T) 0.08 (on 12). Between like-charged cases that differ only in the ion or the ligand, the 104 changes were off by 35% of their measured mean size, and 96% of the 83 of 0.2 V or more had the right sign. Within one oxidation state, the 46 changes were off by 14% of their measured mean size, and 100% of the 35 of 0.2 V or more had the right sign. The check of ωB97M-V, whose marks were 0.3 V, 50% and 85%, was passed. For the 4 with this case's charges, the mean error was +0.19. For the 5 with this ion, the mean error was +0.05, with a standard deviation of 0.07. Too few have this ligand to give an error for those.", "scatter": "Independent searches of one solute's outer waters scatter by about 6 kJ/mol, which here is a standard deviation of about 0.08 in the value.", "standard potential against the hydrogen electrode, in V": {"ωB97M-V": 0.16, "PBE0-D3(BJ)": -0.11, "r²SCAN-D4": -0.38}, "agreement": "The 3 methods differ in sign, and span 0.54, or 338% of ωB97M-V's value. They share the structures and the model of the water, whose errors aren't in that spread."}, {"model": "with no outer waters", "equation": "[Ru(C₂H₆O₇P₂)(H₂O)₄]⁺ + e⁻ ⇌ [Ru(C₂H₆O₇P₂)(H₂O)₄]", "known_error": "Against 76 potentials that were measured, or follow from measured constants, ωB97M-V's values with no outer waters were 0.47 V off on average (83% of their mean size), with a mean error of +0.43. The other methods' average misses were: PBE0-D3(BJ) 0.36, r²SCAN-D4 0.27, LC-ωPBE-D3(BJ) 0.44, CCSD(T) 0.29 (on 12). Between like-charged cases that differ only in the ion or the ligand, the 104 changes were off by 29% of their measured mean size, and 99% of the 83 of 0.2 V or more had the right sign. Within one oxidation state, the 46 changes were off by 18% of their measured mean size, and 100% of the 35 of 0.2 V or more had the right sign. The check of ωB97M-V, whose marks were 0.3 V, 50% and 85%, was missed. For the 4 with this case's charges, the mean error was +0.48. For the 5 with this ion, the mean error was +0.47, with a standard deviation of 0.24. Too few have this ligand to give an error for those.", "standard potential against the hydrogen electrode, in V": {"ωB97M-V": 0.5, "PBE0-D3(BJ)": 0.07, "r²SCAN-D4": -0.17, "LC-ωPBE-D3(BJ)": 0.13}, "agreement": "The 4 methods differ in sign, and span 0.67, or 134% of ωB97M-V's value. They share the structures and the model of the water, whose errors aren't in that spread.", "in_another_continuum": {"ωB97M-V in C-PCM": 0.68}}], "free_energy's_parts_kJ_per_mol, with H₂ as the reductant": {"ωB97M-V energy in a vacuum": 854.3, "ωB97M-V SMD solvation": 230.4, "the protons' cited hydration": -1112.5, "B3LYP-D4 nuclear motion, with spin and symmetry": -20.5, "total with no outer waters": -48.2, "ωB97M-V change to the model with outer waters": 33.0, "total with 12 outer waters": -15.3}, "species": [{"species": "[Ru(C₂H₆O₇P₂)(H₂O)₄]⁺", "spin": "doublet", "spins_tried": ["doublet"], "ωB97M-V_⟨S²⟩": 0.753, "coordination_number": 6, "shape": "octahedral", "opposite_each_other": ["H₂O and H₂O", "H₂O and phosphoryl O of C₂H₆O₇P₂", "H₂O and phosphoryl O of C₂H₆O₇P₂"], "bonds_to_the_centre": [{"donor": "phosphoryl O of C₂H₆O₇P₂", "B3LYP-D4_lengths_Å": [2.011, 2.016], "ωB97M-V_bond_orders": [0.49, 0.48]}, {"donor": "H₂O", "B3LYP-D4_lengths_Å": [2.061, 2.062, 2.097, 2.099], "ωB97M-V_bond_orders": [0.35, 0.35, 0.35, 0.35]}], "ωB97M-V_charges_e": {"Ru": 1.39, "C₂H₆O₇P₂": -1.14, "H₂O, on average": 0.19}, "ωB97M-V_spin_on_the_centre": 0.91, "the_ligands'_movable_protons_are_on": {"phosphoryl O": 2, "alcohol O": 1}, "most_positive_proton": {"on": "O", "ωB97M-V_charge_e": 0.452, "B3LYP-D4_bond_length_Å": 0.973}, "ωB97M-V_levels_eV": {"highest filled": -9.784, "lowest empty": -1.201}, "ωB97M-V_dipole_D": 20.07, "ωB97M-V_SMD_solvation_energy_kJ_per_mol": -422.3, "B3LYP-D4_zero_point_energy_kJ_per_mol": 554.5, "symmetry_number": 2, "searched": {"relaxations by the learned potential": 1232, "constitutions ranked by DFT": 102, "forms that DFT began to relax": 23}, "B3LYP-D4_harmonic_wavenumbers_cm⁻¹": "38 96 104 117 135 152 153 157 160 166 176 189 194 206 215 225 240 247 254 264 275 278 295 312 333 343 354 372 388 398 414 424 432 440 461 466 484 506 508 517 570 580 627 750 767 771 789 791 859 881 927 946 976 985 992 1004 1011 1076 1116 1128 1155 1178 1327 1388 1433 1448 1592 1596 1604 1610 3051 3139 3160 3161 3180 3706 3706 3707 3708 3722 3757 3759 3786 3786", "B3LYP-D4_atoms_Å": "Ru 0.000 0.000 0.000; O -0.821 1.664 -0.787; P -2.324 1.986 -0.609; O -2.564 3.438 -1.194; O -2.835 1.803 0.787; C -3.267 0.873 -1.752; C -3.582 1.505 -3.106; O -4.498 0.510 -1.121; P -2.272 -0.683 -1.994; O -1.627 -1.006 -0.619; O -3.353 -1.808 -2.285; O -1.308 -0.612 -3.131; H -4.243 2.371 -2.965; H -2.663 1.834 -3.608; H -4.091 0.772 -3.749; O 1.610 1.090 0.687; O 0.973 -0.278 -1.839; O -0.959 0.269 1.846; O 0.843 -1.744 0.704; H 2.410 1.112 0.132; H 1.758 -1.936 0.431; H -1.284 -0.566 2.224; H 1.489 0.499 -2.114; H -4.370 0.484 -0.156; H -4.142 -1.769 -1.711; H -1.768 0.827 1.662; H 0.249 -0.392 -2.521; H 1.897 0.935 1.604; H 0.778 -1.928 1.658; H -2.285 4.173 -0.617", "its_clusters_with_outer_waters": [{"hydrogen_bonds_given_to_the_outer_waters": 8, "hydrogen_bonds_taken_from_them": 5, "ωB97M-V_charge_on_them_e": 0.6, "B3LYP-D4_bonds_to_the_centre_Å": {"phosphoryl O of C₂H₆O₇P₂": [2.023, 2.044], "H₂O": [2.036, 2.04, 2.106, 2.112]}, "ωB97M-V_chemical_potential_less_that_with_no_outer_waters_kJ_per_mol": -70.9}], "the_first_cluster's_B3LYP-D4_atoms_Å": "Ru 0.000 0.000 0.000; O -0.678 1.705 -0.851; P -2.144 2.186 -0.771; O -2.202 3.607 -1.419; O -2.739 2.102 0.610; C -3.170 1.072 -1.855; C -3.580 1.711 -3.180; O -4.351 0.710 -1.131; P -2.221 -0.492 -2.167; O -1.639 -0.930 -0.792; O -3.277 -1.562 -2.610; O -1.187 -0.324 -3.243; H -4.202 2.596 -2.987; H -2.701 2.014 -3.762; H -4.165 0.992 -3.774; O 1.580 1.007 0.798; O 1.072 -0.332 -1.782; O -1.081 0.386 1.773; O 0.720 -1.758 0.743; H 2.489 0.853 0.391; H 1.601 -2.000 0.360; H -1.499 -0.412 2.206; H 1.566 0.506 -2.051; H -4.184 0.862 -0.183; H -3.941 -1.922 -1.919; H -1.813 1.015 1.526; H 0.379 -0.445 -2.483; H 1.625 0.987 1.792; H 0.757 -1.862 1.750; H -1.416 4.253 -1.223; O -2.639 -2.998 0.656; H -2.166 -3.823 0.463; H -2.201 -2.303 0.104; O -2.021 -1.793 2.983; H -2.778 -1.714 3.583; H -2.322 -2.345 2.215; O 4.421 3.383 0.434; H 4.441 2.412 0.338; H 4.571 3.544 1.378; O -4.865 -2.620 -0.888; H -5.448 -1.972 -0.463; H -4.186 -2.849 -0.207; O 1.107 0.829 3.399; H 0.175 0.909 3.105; H 1.252 1.523 4.060; O 0.716 -1.963 3.343; H 0.959 -1.045 3.584; H -0.263 -1.986 3.426; O 3.890 0.637 -0.398; H 3.673 0.962 -1.290; H 3.859 -0.342 -0.480; O 2.987 -1.986 -0.717; H 3.355 -2.801 -1.090; H 2.405 -1.601 -1.408; O 2.224 1.889 -2.597; H 1.507 2.026 -3.264; H 2.061 2.566 -1.899; O -0.268 5.210 -0.990; H -0.453 5.783 -0.230; H 0.535 4.681 -0.736; O 1.797 3.576 -0.422; H 1.464 2.812 0.088; H 2.722 3.688 -0.097; O 0.001 2.002 -4.196; H 0.079 1.900 -5.156; H -0.479 1.199 -3.889"}, {"species": "[Ru(C₂H₆O₇P₂)(H₂O)₄]", "spin": "singlet", "spins_tried": ["singlet"], "coordination_number": 6, "shape": "octahedral", "opposite_each_other": ["H₂O and H₂O", "H₂O and phosphoryl O of C₂H₆O₇P₂", "H₂O and phosphoryl O of C₂H₆O₇P₂"], "bonds_to_the_centre": [{"donor": "phosphoryl O of C₂H₆O₇P₂", "B3LYP-D4_lengths_Å": [2.14, 2.145], "ωB97M-V_bond_orders": [0.32, 0.32]}, {"donor": "H₂O", "B3LYP-D4_lengths_Å": [2.145, 2.148, 2.148, 2.151], "ωB97M-V_bond_orders": [0.3, 0.29, 0.28, 0.27]}], "ωB97M-V_charges_e": {"Ru": 0.9, "C₂H₆O₇P₂": -1.41, "H₂O, on average": 0.13}, "the_ligands'_movable_protons_are_on": {"phosphoryl O": 2, "alcohol O": 1}, "most_positive_proton": {"on": "O", "ωB97M-V_charge_e": 0.435, "B3LYP-D4_bond_length_Å": 0.973}, "ωB97M-V_levels_eV": {"highest filled": -7.872, "lowest empty": 0.601}, "ωB97M-V_dipole_D": 12.32, "ωB97M-V_SMD_solvation_energy_kJ_per_mol": -191.9, "B3LYP-D4_zero_point_energy_kJ_per_mol": 551.1, "symmetry_number": 2, "searched": {"relaxations by the learned potential": 308, "constitutions ranked by DFT": 32, "forms that DFT began to relax": 9}, "other_forms": [{"form": "[Ru(C₂H₆O₇P₂)(H₂O)₅]", "spin": "singlet", "shape": "octahedral", "donors": {"phosphoryl O of C₂H₆O₇P₂": 1, "H₂O": 5}, "the_ligands'_movable_protons_are_on": {"phosphoryl O": 2, "alcohol O": 1}, "free_energy_above_it_with_no_outer_waters_kJ_per_mol": {"ωB97M-V": 11.4, "PBE0-D3(BJ)": 3.4, "r²SCAN-D4": 6.8, "LC-ωPBE-D3(BJ)": 6.3}}], "B3LYP-D4_harmonic_wavenumbers_cm⁻¹": "37 70 84 96 100 107 120 130 150 154 162 172 180 198 218 227 239 243 249 259 273 288 309 310 327 339 369 370 371 378 384 393 402 426 447 460 494 497 534 548 552 562 622 668 677 683 686 790 839 850 923 944 972 989 994 1032 1055 1078 1117 1132 1155 1162 1326 1386 1434 1449 1592 1593 1594 1598 3045 3130 3152 3201 3259 3683 3728 3730 3735 3752 3781 3782 3799 3800", "B3LYP-D4_atoms_Å": "Ru 0.000 0.000 0.000; O 0.263 1.946 0.861; P 0.893 1.988 2.241; O 1.110 3.553 2.512; O 2.164 1.208 2.450; C -0.315 1.368 3.514; C -1.132 2.489 4.152; O 0.427 0.700 4.547; P -1.445 0.106 2.749; O -0.615 -0.828 1.875; O -1.977 -0.727 4.014; O -2.643 0.739 2.102; H -1.679 3.059 3.388; H -1.860 2.070 4.863; H -0.465 3.174 4.695; O 2.002 -0.598 0.499; O -2.004 0.608 -0.464; O -0.358 -1.915 -0.905; O 0.698 0.786 -1.877; H 2.276 0.004 1.242; H -0.740 -2.544 -0.270; H 0.975 1.715 -1.797; H -2.443 0.703 0.427; H 1.258 0.373 4.157; H -1.265 -1.075 4.581; H 0.023 0.787 -2.576; H 1.609 3.758 3.322; H 0.448 -2.349 -1.231; H -2.504 -0.079 -0.933; H 2.633 -0.435 -0.220", "forms_compared_with_outer_waters": {"about": "Each is from its own search, and as DFT left it. Their free energies are by ωB97M-V and the learned potential's vibrations, and are unsure by about 10 kJ/mol. ", "forms": [{"form": "[Ru(C₂H₆O₇P₂)(H₂O)₄]", "spin": "singlet", "shape": "octahedral", "donors": {"phosphoryl O of C₂H₆O₇P₂": 2, "H₂O": 4}, "the_ligands'_movable_protons_are_on": {"phosphoryl O": 2, "alcohol O": 1}, "free_energy_kJ_per_mol": 0}, {"form": "[Ru(C₂H₆O₇P₂)(H₂O)₅]", "spin": "singlet", "shape": "octahedral", "donors": {"phosphoryl O of C₂H₆O₇P₂": 1, "H₂O": 5}, "the_ligands'_movable_protons_are_on": {"phosphoryl O": 2, "alcohol O": 1}, "free_energy_kJ_per_mol": 18}]}, "its_clusters_with_outer_waters": [{"hydrogen_bonds_given_to_the_outer_waters": 8, "hydrogen_bonds_taken_from_them": 8, "ωB97M-V_charge_on_them_e": 0.19, "B3LYP-D4_bonds_to_the_centre_Å": {"phosphoryl O of C₂H₆O₇P₂": [2.12, 2.173], "H₂O": [2.14, 2.156, 2.161, 2.173]}, "ωB97M-V_chemical_potential_less_that_with_no_outer_waters_kJ_per_mol": -44.9}], "the_first_cluster's_B3LYP-D4_atoms_Å": "Ru 0.000 0.000 0.000; O 0.068 1.745 1.201; P 0.684 1.694 2.600; O 0.802 3.191 3.098; O 2.018 0.981 2.673; C -0.514 0.853 3.741; C -1.408 1.859 4.468; O 0.190 0.121 4.746; P -1.590 -0.310 2.748; O -0.703 -1.081 1.749; O -2.149 -1.337 3.810; O -2.742 0.428 2.137; H -1.919 2.519 3.756; H -2.164 1.327 5.063; H -0.796 2.474 5.143; O 2.071 -0.447 0.425; O -2.023 0.554 -0.427; O -0.054 -1.826 -1.177; O 0.628 1.135 -1.722; H 2.227 -0.024 1.305; H -0.845 -2.336 -0.878; H 0.426 2.104 -1.626; H -2.482 0.552 0.452; H 0.800 -0.513 4.338; H -1.517 -2.043 4.182; H 0.156 0.797 -2.516; H 1.187 3.786 2.362; H 0.713 -2.389 -0.895; H -2.513 -0.083 -1.003; H 2.655 0.042 -0.204; O -2.198 -2.842 0.126; H -2.174 -3.767 0.413; H -1.781 -2.323 0.850; O 1.083 -2.942 2.625; H 0.466 -2.253 2.275; H 1.856 -2.429 2.961; O -0.561 -3.167 4.749; H 0.109 -3.217 4.014; H -0.997 -4.033 4.762; O 1.886 4.496 1.105; H 1.346 4.318 0.303; H 2.655 3.878 1.018; O 3.330 1.150 -1.369; H 3.912 0.818 -2.069; H 2.425 1.208 -1.755; O -1.833 3.501 0.470; H -1.211 2.833 0.853; H -2.501 2.959 0.021; O 0.301 3.781 -1.192; H 0.227 4.412 -1.924; H -0.566 3.814 -0.713; O 3.144 -1.363 3.622; H 2.815 -0.479 3.340; H 3.986 -1.477 3.155; O 3.815 2.533 1.051; H 3.722 2.092 0.180; H 3.310 1.959 1.665; O -3.225 -1.262 -2.064; H -2.975 -1.997 -1.472; H -2.503 -1.198 -2.719; O 2.070 -3.135 -0.048; H 1.697 -3.374 0.826; H 2.344 -2.204 0.116; O -0.739 -0.537 -3.466; H -0.369 -1.170 -2.808; H -0.407 -0.827 -4.329"}], "run_times": ["a search by a learned potential (OrbMol-v2, with a cheap continuum), with single points by B3LYP-D4 in C-PCM water in PySCF, 2 runs (33 atoms): 1,664 to 2,321 s each on 16 vCPUs (AMD EPYC).", "relaxation of the likeliest forms by B3LYP-D4 in C-PCM water, in PySCF, 5 runs (33 atoms): 488 to 3,742 s each on 16 vCPUs (AMD EPYC).", "a search by a learned potential (OrbMol-v2, with a cheap continuum), with single points and forces by B3LYP-D4 in C-PCM water in PySCF, 3 runs (33 atoms): 1,125 to 3,568 s each on 16 vCPUs (AMD EPYC, Intel Xeon).", "a search by a learned potential (OrbMol-v2, with a cheap continuum), with single points by B3LYP-D4 in C-PCM water in PySCF (3 atoms): 18 s on 8 vCPUs (AMD EPYC).", "relaxation of the likeliest forms by B3LYP-D4 in C-PCM water, in PySCF (3 atoms): 17 s on 4 vCPUs (AMD EPYC).", "vibrations by B3LYP-D4 in C-PCM water, in PySCF, 2 runs (2 to 3 atoms): 5 to 7 s each on 4 vCPUs (AMD EPYC).", "def2-TZVPD single points in PySCF, in four functionals in SMD water, and in ωB97M-V also in C-PCM and a vacuum, 2 runs (2 to 3 atoms): 5 to 11 s each on 4 vCPUs (AMD EPYC).", "def2-TZVPD single points in PySCF, in four functionals in SMD water, and in ωB97M-V also in C-PCM and a vacuum, 13 runs (27 to 33 atoms): 1,150 to 2,037 s each on 8 vCPUs (AMD EPYC, Intel Xeon).", "vibrations by B3LYP-D4 in C-PCM water, in PySCF, 3 runs (30 to 33 atoms): 1,001 to 1,870 s each on 32 vCPUs (AMD EPYC, Intel Xeon).", "a search of outer waters by a learned potential (OrbMol-v2, with a cheap continuum), 3 runs (66 to 69 atoms): 902 to 1,462 s each on 32 vCPUs (AMD EPYC, Intel Xeon).", "relaxation with outer waters by B3LYP-D4 in C-PCM water, in PySCF, 3 runs (66 to 69 atoms): 1,018 to 2,421 s each on 32 vCPUs (AMD EPYC).", "vibrations with outer waters by B3LYP-D4 in C-PCM water, in PySCF, 12 runs (66 atoms): 2,573 to 7,881 s each on 32 vCPUs (AMD EPYC, Intel Xeon).", "def2-TZVPD single points in PySCF, in three functionals in SMD water, 3 runs (66 to 69 atoms): 1,464 to 1,689 s each on 60 vCPUs (AMD EPYC, Intel Xeon).", "relaxation by B3LYP-D4 in C-PCM water, in PySCF (2 atoms): 17 s on 4 vCPUs (AMD EPYC)."]}